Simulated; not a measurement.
{"formula": "Sc2(SeO3)2(SeO4)", "space_group": "P2_1/c", "property": "point defect", "of": {"defect": "N on O's site", "site": ["O", "4e", 0.2734, 0.725, 0.8833]}, "method": {"name": "r²SCAN supercell at one k-point, searched from several starting structures in PBEsol, corrected for its size, and set against HSE06's band edges", "program": "VASP 6.6.1, with our DFT code for the band edges and the permittivity, and pydefect 0.10.1 for the correction", "known_error": "Twenty-four acceptors' levels were 0.26 eV from measured ones on average, and mostly too deep; formation energies were 0.5 eV off for Schottky and Frenkel pairs, nearly all in halides, and a like calculation of neutral oxygen vacancies was 0.8 eV off."}, "notes": ["The remaining notes are on the crystal's structure and ground state.", "The gap in r²SCAN is typically 20 to 30% too narrow, by our tests."], "caution": "Some of these results are doubtful; see the notes after them.", "structure": {"cell": {"a": 6.555, "b": 10.881, "c": 12.775, "beta": 104.01}, "sites": [["Sc", "4e", 0.1991, 0.1602, 0.409], ["Sc", "4e", 0.2688, 0.7093, 0.5368], ["Se", "4e", 0.1397, 0.6478, 0.7794], ["Se", "4e", 0.2869, 0.1039, 0.0454], ["Se", "4e", 0.3207, 0.5304, 0.1491], ["O", "4e", 0.0701, 0.1954, 0.0011], ["O", "4e", 0.0808, 0.2208, 0.7714], ["O", "4e", 0.0896, 0.5089, 0.815], ["O", "4e", 0.1236, 0.6305, 0.0864], ["O", "4e", 0.2294, 0.5282, 0.4784], ["O", "4e", 0.2734, 0.725, 0.8833], ["O", "4e", 0.2901, 0.6357, 0.6934], ["O", "4e", 0.3121, 0.0743, 0.5531], ["O", "4e", 0.4124, 0.1808, 0.9611], ["O", "4e", 0.4913, 0.1319, 0.3688]], "relaxed_in": "r²SCAN", "starting_structure": "a measured one from the Crystallography Open Database"}, "values": {"stable_charges": null, "transition_levels": null, "formation_energy_with_fermi_level_at_valence_band_top_eV": null, "formation_energy_with_fermi_level_in_mid_gap_eV": null}, "ground_state": {"method": "r²SCAN", "program": "our DFT code", "energy_above_hull_meV_per_atom": 0, "magnetic_order": "none"}, "notes_on_the_results": {"notes": ["Charges from +3 to −1 were calculated, in a supercell of 120 atoms whose images lie 12.7 Å apart. There, at one mean-value k-point, away from Γ, VASP relaxed 20 defect structures with PBEsol, and then, with r²SCAN, the best at each charge that the defect held. A relaxation stops, often at its first step in the second functional, once it is predicted to gain under 4 meV more in the first or 8 meV in the second, and that gain is counted. One that runs out of steps may have up to 50 meV left. The size correction (after Kumagai and Oba) uses a static permittivity of 6.9 to 11.3 by axis. Of three sites it is on the one that is lowest at a charge of −1, by 0.26 and 0.33 eV in PBEsol. Its other charges were started only there, and on another site its levels may differ. Of the ten sites that O has, only three were calculated.", "The band edges are HSE06's, by our DFT code, 5.7 eV apart. Aligned by the mean electrostatic potential, HSE06's valence-band top lies 0.61 eV below r²SCAN's, and its conduction-band bottom 0.59 eV above r²SCAN's, whose gap is 4.47 eV with the supercell's settings. Unless it is said below, a deep level stays put while those edges move, so its depth changes by that edge's shift.", "The defect's levels aren't settled, since at a charge of +2 a run didn't finish or didn't settle.", "The study goes on without counting those runs of the defect, so none of the numbers below is settled. That leaves no calculated state at a charge of +2, though one there may be stable. It may lie far lower, so any formation energy below may be far too high, and any charge beyond those that were calculated is a guess. As the Fermi level rises through the gap, the defect's charge goes from +3 to 0, then −1. (+3/0) isn't settled: at a charge of +2, a state that holds its electron may be missing. Whatever that state's energy, the charges +3 and +1 cross 1.76 eV above the valence-band top and 3.91 eV below the conduction-band bottom. The charge of 0 may not be stable at all, since the state at a charge of +2 may lie lower. (0/−1) lies 2.26 eV above the valence-band top and 3.40 eV below the conduction-band bottom. A missing state could only deepen the acceptor level.", "At a charge of −1, it has 1 Se at 1.63 Å, where O had 1 Se at 1.64 Å. At a charge of 0, with one unpaired electron and 77% of the atoms' spin on one N, it has 1 Se at 1.73 Å, where O had 1 Se at 1.64 Å, and lies 0.4 Å off the site. At a charge of +3, it has 2 O at 1.26 Å, where O had 1 Se at 1.64 Å (of which 1 Se is now 3.36 Å away), and lies 2.6 Å off the site, and one Se atom has moved 1.2 Å off its site.", "Formation energy, not settled: 4.42 eV with the Fermi level in mid-gap (−0.07 eV at the valence-band top and 1.59 eV at the conduction-band bottom), with chemical potentials, counted from the elements at 0 K, of −1.03 eV for N and −0.54 eV for O, in equilibrium with N₂ gas at 1000 K and 1 bar and solid Sc₂(SeO₃)₃ from the Materials Project. By these energies the crystal can't form from O₂ at 1000 K and 1 bar (−1.10 eV for O), so the growth that needs the least of that gas is taken, whether or not it is the best. Where the energy is below zero, the defect would form until it had moved the Fermi level.", "At a charge of 0 the defect can capture an electron from the conduction-band bottom, which frees 3.40 eV. Its luminescence isn't settled, since its levels aren't, so these numbers are only for information. The atoms then move, by 3.0 amu^½ Å in mass-weighted distance, and give 1.34 eV to phonons, so the emission peaks at 2.06 eV. Of that relaxation, 0.32 eV is the correction for the cell's size, mostly for the ions' polarisation beyond it. The motion and its forces are only those within the cell. By the forces that set off that motion, the phonons' mean energy is 65 meV, and so the Huang–Rhys factor is 21. That makes the band 0.70 eV wide at half its height in the cold, and 0.75 eV at 300 K. The two states' parabolas cross 0.79 eV up, which is the classical barrier to capture without light. Any error in HSE06's gap passes into these energies.", "These further numbers aren't settled. By r²SCAN's own states, at +3, +1, 0 and −1, (+3/0) lies 1.69 eV above the valence-band top. With a calculated band mass of 2.4 free-electron masses, a hydrogen-like model would bind the electron at a charge of +2 by roughly 3.7 eV, though it doesn't hold for so tight an orbit.", "At a charge of +3 it has moved so far that it is really an interstitial beside a vacancy. Only the nearest neighbours are listed, so longer bonds may be left out."]}, "run_times": {"this_property": ["Our DFT code, r²SCAN single point (60 atoms, 16 k-points): 17 s on 16 vCPUs (AMD EPYC).", "Our DFT code, HSE06 single point with band energies (60 atoms, 6 k-points, bands at 4 k-points): 6.6 min on 32 vCPUs (AMD EPYC).", "Our DFT code, r²SCAN single point with band energies (60 atoms, 30 k-points, bands at 4 k-points): 25 s on 16 vCPUs (AMD EPYC).", "Our DFT code, r²SCAN DFPT Γ-point phonons, permittivity and Born charges with their ground state (60 atoms, 16 k-points, further k-points of its own for the field's response): 7.9 min on 16 vCPUs (AMD EPYC).", "pydefect, finite-size charge corrections, 22 runs: 2 to 3 s each on 4 vCPUs, summing to 58 s.", "Its runs, timed or not, include those on the perfect crystal, and any on an element, but not those behind its hull of competing phases."]}}